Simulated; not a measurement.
{"formula": "Ca1.5Sr0.5N", "space_group": "R-3m", "property": "random alloy", "of": {"alloy": "(Ca1-xSrx)2N", "x": 0.25}, "method": {"name": "r²SCAN+rVV10 on a special quasirandom cell of 60 atoms, at 0 K and without the entropy of mixing", "program": "The DFT code, and icet 4.0 for the arrangement", "known_error": "We have no test on such alloys, and in our tests on eight alloys of two metals, the mixing energy missed the measured or fitted one by 17 meV per atom on average, and by 48 in Cu–Au."}, "notes": ["Neither end member was found to have moments, and the cell was calculated without spin.", "The distances are means over each shared site's 3 nearest atoms.", "The formation energy is relative to fcc Ca, fcc Sr (ferromagnetic in r²SCAN+rVV10, unlike the real metal; the moments lower that metal by about 8 meV per Sr atom) and N₂ molecules."], "structure": {"cell": {"a": 3.638, "c": 19.704}, "sites": [[{"Ca": 0.75, "Sr": 0.25}, "6c", 0, 0, 0.2686], ["N", "3a", 0, 0, 0]], "relaxed_in": "r²SCAN+rVV10", "starting_structure": "one between the relaxed Ca2N and Sr2N, both begun in the structure of Ca2N, which is a measured one from the Crystallography Open Database"}, "values": {"mixing_energy_meV_per_atom": 8.0, "interaction_parameter_eV_per_shared_site": 0.064, "formation_energy_eV_per_atom": -0.871, "density_g_per_cm3": 2.6, "volume_Å3_per_atom": 25.09, "volume_above_vegards_law_percent": 0.3, "mean_nearest_neighbour_distances_Å": {"Ca–N": 2.42, "Sr–N": 2.57}}, "ground_state": {"method": "r²SCAN+rVV10", "program": "dft", "energy_above_hull_meV_per_atom": 8}, "notes_on_the_results": {"notes": ["The mixing energy takes the end members on the cell's own k-points, and would be 8.0 meV per atom with them on their usual meshes. In our tests on small cells of metals, the k-points left errors of up to 4 meV per atom in the mixing energy.", "The structure is the supercell's average, in Ca2N's symmetry, and the atoms lie up to 0.21 Å from its sites. A learned potential took the relaxation's first steps, and DFT finished it."]}, "run_times": {"this_property": ["r²SCAN+rVV10 single point, 3 runs (3 atoms): from 4 s (196 k-points, spin-polarised) to 5 s (500 k-points, light settings) on 4 vCPUs (Intel Xeon), summing to 13 s.", "r²SCAN+rVV10 relaxation, 2 runs (3 atoms, 5 steps): 8 s (578 k-points, spin-polarised) and 24 s (3,200 k-points) on 4 vCPUs.", "r²SCAN+rVV10 single point with band energies (3 atoms, 722 k-points, bands at 300 k-points): 6 s on 4 vCPUs (AMD EPYC 9R45).", "The learned potential PET-MAD, first guess at the structure, which DFT may not use (3 atoms): 9 s on 4 vCPUs (AMD EPYC).", "r²SCAN+rVV10 single point, 5 runs (3 atoms): from 5 s (108 k-points, spin-polarised) to 31 s (1,280 k-points) on 4 vCPUs (Intel Xeon), summing to 60 s.", "r²SCAN+rVV10 single point (60 atoms, 4×4×4 k-mesh): 2.9 min on 16 vCPUs (Intel Xeon).", "r²SCAN+rVV10 relaxation (3 atoms, 500 k-points, 6 steps): 9 s on 4 vCPUs (Intel Xeon).", "r²SCAN+rVV10 relaxation, 2 runs: 7 s (3 atoms, 2,916 k-points, 5 steps) and 3.6 min (60 atoms, 3×3×3 k-mesh, 4 steps) on 16 vCPUs (Intel Xeon).", "r²SCAN+rVV10 single point with band energies (3 atoms, 500 k-points, bands at 300 k-points): 8 s on 4 vCPUs (Intel Xeon).", "The learned potential PET-MAD, relaxations of the shaken end members, with the choice of their supercell (60 atoms): 55 s on 4 vCPUs (AMD EPYC).", "icet and the learned potential PET-MAD, search for a special quasirandom structure, and its relaxation to start DFT from (60 atoms): 45 s on 4 vCPUs (AMD EPYC).", "Together these used 2.0 vCPU-hours.", "Its runs, timed or not, include those on its pure end members."]}}